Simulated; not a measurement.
{"conductor": "VSi2 (C40)", "space_group": "P6_222 (180)", "shape": "a free-standing wire along [2-1-10]", "atoms_in_the_bare_cut's_repeat": "V4Si8", "nominal_diameter_nm_at_r²SCAN's_lattice": 0.65, "series": ["The wires of VSi2 (C40) along [2-1-10]"], "about": "The ballistic conductance counts the channels that are open along the current, with the atoms at rest. It's the most that this perfect periodic structure could pass, with ideal contacts, and isn't a resistivity: a real line conducts far less once it's longer than a mean free path, and roughness can scatter its surface's states most.", "method": "Plane-wave PAW DFT in VASP, in r²SCAN, PBEsol and RPBE, at 450 eV, with the datasets Si and V_pv, about 11 Å of vacuum and no dipole correction. The structure is r²SCAN's, and in PBEsol and RPBE it's scaled evenly to that method's own bulk volume, without being relaxed again. The self-consistent run, which gives the work function, has a Gaussian smearing of 0.06 eV, and k-points that span 60 Å or more. In its fixed potential we took the bands and their slopes at 53 k-points in r²SCAN, on a mesh that is 4 times as fine near the Fermi level. Our own script then continued each level linearly across its cell of that mesh, found the chemical potential at 300 K, and averaged the number of open channels over the electrons' energies. The bulk's values are calculated likewise, along the same direction. The nominal diameter and cross-section are those of a cylinder that holds the conductor's atoms at the bulk's mean volume for an atom. The excess energy is at 0 K, over as much of the bulk crystal as its atoms make. 1 fΩ m² is 10⁻¹⁵ Ω m², and one quantum is 77.5 µS.", "structure_found_by": "Of the round cuts of about this diameter through the crystal, we took the one that breaks the fewest bonds for its girth and keeps near the formula, by a count of bonds and not by DFT. It keeps r²SCAN's bulk lattice along its axis, in the shortest repeat. PBEsol relaxed all its atoms, both as cut and from a shaken start with no symmetry. The shaken one ended 0.522 eV lower, and r²SCAN then relaxed that. Longer repeats and other packings weren't searched, so it needn't be the lowest form, and a real wire might reconstruct or break up. r²SCAN's relaxation has 0.1 eV of smearing, and k-points that span 80 Å or more. With those it also tried a start with parallel moments and one with mixed signs. The cell is 0.101 eV lower with moments, so it was relaxed again with them. r²SCAN's final run at that structure had a largest moment of 1.56 μB and a conductance along [2-1-10] of 0.261 per fΩ m². Another start ended in a different state, 18.8 meV higher, with a largest moment of 1.53 μB. We then relaxed the wire once more from that start, with k-points that span 150 Å and the final run's smearing, and with each stage taking the last one's density. On those k-points it ended 22 meV below the earlier structure, which wasn't relaxed again, and on the final run's it lay 22 meV below the first state. The results are all at this last structure, where the other methods start from its moments, and take a start from larger ones only if it ends over 3 meV lower. Another magnetic order may be lower still.", "tests": "Our sums gave free electrons' exact conductance within 1% in one, two and three dimensions, but they can miscount at a node or a small gap, usually upwards, unless the mesh there is very fine. Several metals' bulk conductances are within about 1% of those that a second code, our DFT code, gave by another method, and CoSi's and CuAl2's within 3%. A finer mesh moved most tested bulks' by at most about 1%. In six wires, of Cu, Ru, Mo, NiAl, CoSi and NbAs, a cutoff of 600 eV, 5 Å more vacuum or denser k-points in the self-consistent run moved r²SCAN's conductance by at most 1.3%, its excess energy by 0.2% and its work function by 0.09 eV (2%). Two other settings matter more. ", "lab_check": "The conductance hasn't been checked against measurements. The work functions missed our check, on 24 clean faces of ten elements, in films of 1.5 nm or more, against Derry, Kern and Worth's recommended values (as arXiv:1902.07811 quotes them). On average r²SCAN's were 0.28 eV (5.9%) off, PBEsol's 0.20 eV (4.2%) and RPBE's 0.41 eV (8.7%), mostly too low, where our mark was 5%. Their changes between faces were 38 to 43% off, against a mark of 35%, though about 89% had the right sign.", "doubts": ["Some of these results are doubtful; see the notes after them."], "results": {"r²SCAN": {"ballistic_conductance_along": {"[2-1-10]": {"in_quanta_of_2e2_over_h": 1.49, "per_area_of_the_cross_section_per_fOhm_m2": 0.349, "the_bulk's_per_fOhm_m2": 0.408, "over_the_bulk's": 0.856, "quanta_with_the_chemical_potential_shifted_by_eV": {"-0.2": 1.12, "-0.1": 1.29, "+0.1": 1.51, "+0.2": 0.977}, "percent_in_the_up_spin": 66, "conductivity_over_the_bulk's_if_all_states_had_one_lifetime": 1.52}}, "density_of_states_at_the_chemical_potential_per_eV_and_atom_of_the_conductor": 0.24, "the_bulk's_density_of_states": 0.635, "work_function_eV": 4.66, "excess_energy_eV_per_atom": 1.016, "excess_energy_per_nominal_surface_J_m2": 2.11, "moments_in_the_atoms'_spheres_muB": {"least": -0.81, "most": 1.57, "sum": 2.92}}, "PBEsol": {"lengths_scaled_by": 0.9987, "ballistic_conductance_along": {"[2-1-10]": {"in_quanta_of_2e2_over_h": 3.01, "per_area_of_the_cross_section_per_fOhm_m2": 0.707, "the_bulk's_per_fOhm_m2": 0.43, "over_the_bulk's": 1.64, "quanta_with_the_chemical_potential_shifted_by_eV": {"-0.2": 2.09, "-0.1": 2.46, "+0.1": 2.37, "+0.2": 2.04}, "percent_in_the_up_spin": 54, "conductivity_over_the_bulk's_if_all_states_had_one_lifetime": 2.12}}, "density_of_states_at_the_chemical_potential_per_eV_and_atom_of_the_conductor": 0.684, "the_bulk's_density_of_states": 0.719, "work_function_eV": 4.59, "excess_energy_eV_per_atom": 1.159, "excess_energy_per_nominal_surface_J_m2": 2.42, "moments_in_the_atoms'_spheres_muB": {"least": -0.08, "most": 0.51, "sum": 0.77}}, "RPBE": {"lengths_scaled_by": 1.0118, "ballistic_conductance_along": {"[2-1-10]": {"in_quanta_of_2e2_over_h": 1.96, "per_area_of_the_cross_section_per_fOhm_m2": 0.447, "the_bulk's_per_fOhm_m2": 0.417, "over_the_bulk's": 1.07, "quanta_with_the_chemical_potential_shifted_by_eV": {"-0.2": 2.17, "-0.1": 2.32, "+0.1": 1.58, "+0.2": 2.11}, "percent_in_the_up_spin": 55, "conductivity_over_the_bulk's_if_all_states_had_one_lifetime": 1.33}}, "density_of_states_at_the_chemical_potential_per_eV_and_atom_of_the_conductor": 0.724, "the_bulk's_density_of_states": 0.732, "work_function_eV": 4.49, "excess_energy_eV_per_atom": 0.915, "excess_energy_per_nominal_surface_J_m2": 1.86, "moments_in_the_atoms'_spheres_muB": {"least": -0.4, "most": 1.1, "sum": 2.13}}}, "agreement_on_the_conductance_per_area": {"[2-1-10]": {"range_across_methods_as_percent_of_their_mean": 71, "it_is": "above the bulk's in some methods, and below it in others"}}, "inside_the_wire": {"about": "In r²SCAN. The shares of the conductance along [2-1-10] weigh each state by its projections on the atoms' spheres, which favour d orbitals.", "a_bond_joins_atoms_of_the_ideal_cut_within_A": 2.99, "percent_of_the_bulk's_bonds_lost": 37, "mean_change_in_a_bond's_length_percent": 3.2, "widest_distance_across_between_nuclei_A": 5.6, "percent_of_atoms_that_lost_a_bond": 92, "percent_of_the_conductance_on_those": 87}, "structure_in_r²SCAN": {"repeat_A": [[4.5326, 0.0, 0.0]], "currents'_directions": {"[2-1-10]": [1.0, 0.0, 0.0]}, "atoms_A": [["V", 3.517, 4.161, 6.829], ["Si", 1.03, 3.0, 7.561], ["Si", 0.976, 3.078, 9.919], ["Si", 1.101, 5.451, 6.651], ["Si", 2.199, 4.958, 9.052], ["V", 3.276, 2.728, 8.8], ["Si", 2.677, 1.794, 6.41], ["V", 1.137, 3.552, 5.201], ["V", -0.096, 5.442, 8.745], ["Si", 3.368, 3.109, 4.475], ["Si", 3.11, 6.675, 6.985], ["Si", 2.647, 5.545, 4.849]], "their_moments_muB": [-0.81, -0.02, -0.06, -0.03, -0.05, 1.57, -0.01, 1.03, 1.3, -0.01, 0.0, 0.01]}, "notes_on_the_results": {"doubts": ["In PBEsol the structure from r²SCAN's first relaxation is over 10 meV lower than this one, and has a conductance that differs by over a tenth. So any agreement between the methods rests on this structure.", "An atom moved by 1.4 Å from the ideal cut, so this has partly rebuilt itself, and may no longer have the named faces or the crystal's packing.", "It has moments in r²SCAN, unlike the bulk in these runs. r²SCAN tends to overestimate a metal's moments, so they may be too large or spurious.", "The methods differ by over half on the largest moment, which is part of their spread.", "In r²SCAN two starts ended in different states of the spins, and this is the lowest that we found."]}, "run_times": ["r²SCAN relaxation of a bulk crystal, in VASP, 2 runs (9 atoms): 75 to 182 s each on 16 vCPUs (AMD EPYC, Intel Xeon).", "r²SCAN bands of a bulk crystal, in VASP (9 atoms): 498 s on 32 vCPUs (AMD EPYC).", "PBEsol relaxation of a bulk crystal, in VASP, 2 runs (9 atoms): 41 to 96 s each on 16 vCPUs (AMD EPYC).", "PBEsol bands of a bulk crystal, in VASP (9 atoms): 171 s on 32 vCPUs (AMD EPYC).", "RPBE relaxation of a bulk crystal, in VASP, 2 runs (9 atoms): 20 to 122 s each on 16 vCPUs (AMD EPYC, Intel Xeon).", "RPBE bands of a bulk crystal, in VASP (9 atoms): 220 s on 32 vCPUs (AMD EPYC).", "PBEsol relaxation of a wire, in VASP, which ended unfinished (12 atoms): 450 s on 32 vCPUs (AMD EPYC).", "PBEsol relaxation of a wire, in VASP, 2 runs (12 atoms): 207 to 356 s each on 32 vCPUs (AMD EPYC).", "r²SCAN relaxation of a wire, in VASP, 2 runs (12 atoms): 262 to 339 s each on 32 vCPUs (AMD EPYC, Intel Xeon).", "r²SCAN single point of a wire, in VASP, 7 runs (12 atoms): 159 to 486 s each on 32 vCPUs (AMD EPYC, Intel Xeon).", "r²SCAN relaxation of a wire, in VASP, which ended unfinished (12 atoms): 461 s on 32 vCPUs (AMD EPYC).", "r²SCAN bands of a wire, in VASP (12 atoms): 1,204 s on 32 vCPUs (AMD EPYC).", "r²SCAN single point of a bulk crystal, in VASP (9 atoms): 678 s on 16 vCPUs (AMD EPYC).", "PBEsol bands of a wire, in VASP, 2 runs (12 atoms): 353 to 562 s each on 32 vCPUs (AMD EPYC, Intel Xeon).", "PBEsol single point of a wire, in VASP, 2 runs (12 atoms): 68 to 124 s each on 32 vCPUs (AMD EPYC, Intel Xeon).", "PBEsol single point of a bulk crystal, in VASP (9 atoms): 144 s on 16 vCPUs (AMD EPYC).", "RPBE bands of a wire, in VASP, 2 runs (12 atoms): 241 to 569 s each on 32 vCPUs (AMD EPYC).", "RPBE single point of a wire, in VASP, 2 runs (12 atoms): 69 to 101 s each on 32 vCPUs (AMD EPYC, Intel Xeon).", "RPBE single point of a bulk crystal, in VASP (9 atoms): 231 s on 16 vCPUs (AMD EPYC).", "r²SCAN relaxation and then bands of a wire, in VASP (12 atoms): 2,869 s on 32 vCPUs (AMD EPYC)."]}